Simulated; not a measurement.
{"formula": "Fe5Rh6Pt", "space_group": "Cmmm", "property": "relaxed structure and formation energy", "method": {"name": "r²SCAN", "program": "dft", "known_error": "On magnetic metals in our tests, it missed measured formation enthalpies by 0.08 eV per atom and volumes by 2% on average. Its competing phases and elements may have used any of our builds. Put on one zero, their energies agreed within 0.13 meV per atom in nine of ten, but about one magnetic run in fifty ended in another state."}, "notes": ["A learned potential took the relaxation's first steps, and DFT finished it. No distortion of lower symmetry was looked for, except any that an order of spins or orbitals brings, so the crystal may be unstable against one.", "The values with spin–orbit coupling rest on a further run, with no atom moved and the spins started along c. All the others leave it out.", "The hull is built from a list of measured and predicted phases of these elements, in the same method. Most of those were relaxed by a learned potential and then loosely by DFT, which in a few left the potential's cell as it was.", "In our tests the cohesive energies of 22 transition metals missed by 0.4 eV per atom on average, and a compound carries its elements' errors in proportion.", "The states at the Fermi level are averaged over about 0.1 eV.", "A label such as Fe1 counts that element's sites, in the structure's order.", "The formation energy is relative to ferromagnetic bcc Fe, fcc Rh and fcc Pt.", "Our list of phases has no other structure of this formula, so none was compared.", "r²SCAN puts the magnetic metals Cr, Fe and Co too low in energy beside many of their compounds, so one that has been made can seem unstable, most of all where that element is among its competing phases. In our tests, the formation energies of CoSb, Co₂P, Zr₂Co, HfCo₂, FeGe, FeSi and Cr₃Si lay about 0.1 to 0.2 eV per atom above measured ones, but those of Pt's alloys with Cr or Fe (CrPt₃, FePt, FePt₃ and Fe₃Pt) lay about as far below.", "The magnetic orders were compared without spin–orbit coupling, which is strong on Rh, and can change which is lowest.", "r²SCAN can give a metal moments that are too large, or that the real one lacks, and can choose the wrong order."], "caution": "Some of these results are doubtful; see the notes after them.", "structure": {"cell": {"a": 4.234, "b": 12.713, "c": 6.108}, "sites": [["Fe", "2a", 0, 0, 0], ["Fe", "4i", 0, 0.3327, 0], ["Fe", "4j", 0, 0.3404, 0.5], ["Rh", "4l", 0, 0.5, 0.23], ["Rh", "8n", 0, 0.1718, 0.2444], ["Pt", "2d", 0, 0, 0.5]], "relaxed_in": "r²SCAN", "before_relaxation": {"source": "a calculated one from the Alexandria database", "space_group": "Cmmm", "cell": {"a": 3.824, "b": 11.591, "c": 7.346}, "sites": [["Fe", "2a", 0, 0, 0], ["Fe", "4i", 0, 0.3305, 0], ["Fe", "4j", 0, 0.3352, 0.5], ["Rh", "4l", 0, 0.5, 0.2371], ["Rh", "8n", 0, 0.1678, 0.2479], ["Pt", "2d", 0, 0, 0.5]]}}, "values": {"formation_energy_eV_per_atom": -0.187, "energy_above_hull_meV_per_atom": 37, "cohesive_energy_eV_per_atom": 5.32, "band_gap_eV": 0.0, "states_at_fermi_level_per_eV_per_atom": 0.5, "unenhanced_sommerfeld_coefficient_mJ_per_K2_per_mol_of_atoms": 1.17, "density_g_per_cm3": 11.03, "volume_Å3_per_atom": 13.7, "magnetic_order": "ferromagnetic", "kind_of_order_is_decided_in_this_method": true, "net_moment_μB_per_formula_unit": 23.03, "formation_energy_with_spin_orbit_eV_per_atom": -0.184, "band_gap_with_spin_orbit_eV": 0.0, "states_at_fermi_level_with_spin_orbit_per_eV_per_atom": 0.48, "dimensions_of_bonding": 3, "is_polar": false, "nearest_neighbours_Å": {"Fe–Rh": 2.53, "Rh–Pt": 2.68}, "neighbours": {"Fe1": "8 Rh (4 at 2.54 and 4 at 2.65 Å), 4 Fe at 3.00 Å and 2 Pt at 3.05 Å", "Fe2": "8 Rh (2 at 2.53, 2 at 2.55 and 4 at 2.59 Å) and 6 Fe (2 at 2.98, 2 at 3.00 and 2 at 3.06 Å)", "Fe3": "8 Rh (2 at 2.62, 4 at 2.63 and 2 at 2.65 Å), 2 Pt at 2.93 Å and 4 Fe (2 at 3.06 and 2 at 3.12 Å)", "Rh1": "6 Fe (2 at 2.54, 2 at 2.55 and 2 at 2.62 Å), 2 Pt at 2.68 Å and 5 Rh (1 at 2.81 and 4 at 3.04 Å)", "Rh2": "7 Fe at 2.53 to 2.65 Å, 1 Pt at 2.69 Å and 6 Rh at 2.90 to 3.12 Å", "Pt": "8 Rh (4 at 2.68 and 4 at 2.69 Å) and 6 Fe (4 at 2.93 and 2 at 3.05 Å)"}, "lowest_mixture_of_other_formulas": [{"formula": "FeRh", "space_group": "Pm-3m", "share_of_atoms": 0.704, "formation_energy_eV_per_atom": -0.235, "structure_is_from": "the Materials Project"}, {"formula": "Fe2Rh3Pt3", "space_group": "Pmmm", "share_of_atoms": 0.222, "formation_energy_eV_per_atom": -0.242, "structure_is_from": "Alexandria"}, {"formula": "FeRh7", "space_group": "Fm-3m", "share_of_atoms": 0.074, "formation_energy_eV_per_atom": -0.065, "structure_is_from": "Alexandria"}], "energy_above_that_mixture_meV_per_atom": 37}, "notes_on_the_results": {"notes": ["The crystal's relaxation moved far from the starting structure."]}, "run_times": {"relaxation_and_ground_state": ["The learned potential PET-OMat, first guess at the structure, which DFT may not use (12 atoms): 8 s on 4 vCPUs (Intel Xeon).", "r²SCAN single point, 15 runs (12 atoms): from 9 s (192 k-points, light settings) to 51 s (240 k-points, spin-polarised, light settings) on 4 vCPUs, summing to 7.9 min.", "r²SCAN single point, 25 runs (spin-polarised): from 8 s (24 atoms, 120 k-points, light settings) to 66 s (48 atoms, 72 k-points, light settings) on 16 vCPUs, summing to 9.3 min.", "r²SCAN relaxation, 5 runs (spin-polarised): from 11 s (12 atoms, 216 k-points, 4 steps) to 33 s (24 atoms, 150 k-points, 8 steps) on 16 vCPUs (AMD EPYC), summing to 1.9 min.", "r²SCAN single point with band energies (12 atoms, 540 k-points, bands at 220 k-points, spin-polarised): 27 s on 16 vCPUs (AMD EPYC).", "r²SCAN single point with density of states (12 atoms, 144 k-points, 1,152-point k-mesh for the density of states, spin-polarised): 17 s on 16 vCPUs (AMD EPYC).", "r²SCAN+SOC single point with density of states (12 atoms, 144 k-points, 1,152-point k-mesh for the density of states): 51 s on 16 vCPUs (AMD EPYC).", "Together these used 3.9 vCPU-hours."]}}